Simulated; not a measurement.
{"guest": "Mg", "face": "C49-TiSi₂(021)", "about": "Mg in place of Si, from the face inwards. That bears on whether it gathers at the face of a growing film of TiSi2, or is buried in it. The face was cut from the crystal with a = 3.54, b = 13.59, c = 3.57 Å, with Si outermost. By rev-vdW-DF2's static energies this ending would take up more Si even at the film's Si-poor limit, so the real face would probably be partly covered.", "method": "Plane-wave PAW DFT in VASP 6.6.1, with its usual datasets at 450 eV. rev-vdW-DF2 made the structures, from the proposals of the learned potential PET-MAD. RPBE, BEEF-vdW and r²SCAN+rVV10 are single points on those, with all lengths scaled to each one's own lattice. The face is an ideal one, in a small cell with no other defect, and energies are electronic unless they say otherwise. The slab is Ti24Si48, 11.8 Å thick with its lowest 24 atoms held, in a cell of 0.81 nm² by 25.3 Å. Its k-mesh is 2×2 shifted for structures and 4×4 shifted for energies, which are extrapolated from a Gaussian smearing of 0.2 eV, and have a dipole correction. The slab's runs have no spin, and each state was tested for a magnet from one start in rev-vdW-DF2. Against rev-vdW-DF2's, lengths are +0.8% in RPBE, -0.1% in BEEF-vdW, -0.4% in r²SCAN+rVV10. The guest is counted from solid Mg, and the atom that it replaces from solid Si, which needn't be in equilibrium with this compound.", "search": "One Si atom was replaced in each of 4 of its planes, which belong to 2 unlike sublattices. Energies are compared within each. At each site, PET-MAD relaxed 32 starts up to 1.5 Å off the site, and DFT the lowest one or two that stayed within 2.4 Å of it and left the other atoms on theirs. Any structure in which whole planes of the film had slid was set aside, even if lower, since these values are for the unfaulted film. The guest may be lower between the atoms, on top of the face, or where a neighbour has filled the site, none of which is sought here, and nor is any barrier.", "known_errors": ["Our check against measurements, mostly quoted ones, had only lone atoms in pure metals, with no halogen and only two on a lattice site. It added the interstitials' zero-point energies. For the deepest H's energy against the enthalpy of solution in the bulk, in 14 cases (H), rev-vdW-DF2 was off by a mean 0.11 eV (24% of their mean size), and by 21% in the changes between them, which met our mark. The first figure is 42% in RPBE, 52% in BEEF-vdW and 23% in r²SCAN+rVV10. For the face's state against the deepest, beside the enthalpy of segregation, in 15 cases (C, S, Si and H), rev-vdW-DF2 was off by a mean 0.29 eV (23% of their mean size), and by 56% in the changes between them, which missed our mark. The first figure is 25% in RPBE, 25% in BEEF-vdW and 30% in r²SCAN+rVV10. Those on a lattice site were off by 0.70 eV (50%) and 0.75 eV (79%), against measurements that we had marked beforehand as weak.", "In random samples, the differences between a case's states and tops moved by a mean 0.01 eV (1% of their mean size) and at most 0.10 eV, in 174 cases, with two more k-points each way in rev-vdW-DF2. Lone atoms' formation energies then moved by a mean 0.01 eV (1% of their mean size) and at most 0.14 eV, in 171 cases. The Bader charges' grid wasn't tested.", "Our DFT code, a second code with its own datasets, differed on the energies between states and tops by a mean 0.02 eV (1% of their mean size) and at most 0.14 eV, in 122 cases, and in r²SCAN+rVV10 by a mean 0.02 eV (1% of their mean size) and at most 0.15 eV, in 122 cases. It didn't repeat the formation energies.", "On lattice sites, a larger slab moved those differences in rev-vdW-DF2 by a mean 0.11 eV (13% of their mean size) and at most 0.53 eV, in 18 cases, and the formation energies by a mean 0.09 eV (5% of their mean size) and at most 0.59 eV, in 20 cases.", "Between the atoms, a larger slab moved those differences in rev-vdW-DF2 by a mean 0.08 eV (4% of their mean size) and at most 0.37 eV, in 9 cases, and the formation energies by a mean 0.05 eV (4% of their mean size) and at most 0.20 eV, in 9 cases.", "With three times the starts, on the same potential, 1 of 119 states and 1 of 15 tops were new or over 0.05 eV lower."], "sites": [{"site_under_the_outermost_atoms_Å": 0.0, "sublattice": "A", "the_guest_lies": "in the site", "formation_energy_eV": {"rev-vdW-DF2": 0.05, "RPBE": 0.16, "BEEF-vdW": 0.09, "r²SCAN+rVV10": 0.09, "range": "0.11 eV, of values near zero", "signs": "agree"}, "energy_over_that_at_5.4_Å_eV": {"rev-vdW-DF2": -1.23, "RPBE": -1.11, "BEEF-vdW": -1.2, "r²SCAN+rVV10": -1.17, "range": "0.12 eV, 10% of their mean size", "signs": "agree"}, "in_rev-vdW-DF2": {"move_off_the_site_Å": 0.63, "height_over_the_clean_face's_outermost_atoms_Å": 0.58, "nearest_neighbours_Å": {"Si": [2.76, 3.26], "Ti": [3.01, 3.01, 3.1, 3.11]}, "bader_charge_e": 0.94, "largest_move_of_a_film_atom_Å": 0.18, "it_and_its_neighbours_Å": "Mg 0.00 0.00 0.58; Si -0.38 0.26 -2.15; Ti 2.16 0.73 -1.38; Ti 0.08 -2.28 -1.38; Ti -0.57 2.57 -1.07; Ti -2.61 -0.38 -1.07; Si 2.59 -1.79 -0.28"}}, {"site_under_the_outermost_atoms_Å": 0.3, "sublattice": "B", "the_guest_lies": "in the site", "formation_energy_eV": {"rev-vdW-DF2": 0.1, "RPBE": 0.2, "BEEF-vdW": 0.16, "r²SCAN+rVV10": 0.13, "range": "0.10 eV, 68% of their mean size", "signs": "agree"}, "energy_over_that_at_5.1_Å_eV": {"rev-vdW-DF2": -1.03, "RPBE": -0.94, "BEEF-vdW": -1.0, "r²SCAN+rVV10": -1.04, "range": "0.10 eV, 10% of their mean size", "signs": "agree"}, "in_rev-vdW-DF2": {"move_off_the_site_Å": 0.51, "height_over_the_clean_face's_outermost_atoms_Å": 0.15, "nearest_neighbours_Å": {"Si": [2.82, 2.82, 3.02, 3.43], "Ti": [2.91, 2.91, 3.17]}, "bader_charge_e": 1.18, "largest_move_of_a_film_atom_Å": 0.15, "it_and_its_neighbours_Å": "Mg 0.00 0.00 0.15; Si -0.14 -2.01 -1.82; Si 1.84 0.84 -1.82; Ti -2.40 -0.60 -1.38; Ti -0.28 2.46 -1.38; Si -2.48 1.72 0.02; Ti 2.40 -1.65 -1.09; Si -0.95 0.66 -3.08"}}, {"site_under_the_outermost_atoms_Å": 5.1, "sublattice": "B", "the_guest_lies": "in the site", "formation_energy_eV": {"rev-vdW-DF2": 1.13, "RPBE": 1.14, "BEEF-vdW": 1.16, "r²SCAN+rVV10": 1.17, "range": "0.04 eV, 3% of their mean size", "signs": "agree"}, "in_rev-vdW-DF2": {"move_off_the_site_Å": 0.03, "height_over_the_clean_face's_outermost_atoms_Å": -5.08, "nearest_neighbours_Å": {"Si": [2.59, 2.59, 2.59, 2.59, 3.06, 3.06, 3.09, 3.12], "Ti": [2.74, 2.77, 2.77, 2.77]}, "bader_charge_e": 1.43, "largest_move_of_a_film_atom_Å": 0.13, "it_and_its_neighbours_Å": "Mg 0.00 0.00 -5.08; Si -1.72 -1.01 -3.44; Si 0.34 1.97 -3.44; Si 1.76 0.98 -6.71; Si -0.29 -2.00 -6.71; Ti -2.18 1.51 -4.39; Ti 0.45 -2.57 -4.14; Ti 2.56 0.49 -4.14; Ti -0.75 0.52 -7.70; Si -2.80 -0.15 -6.29; Si -0.85 2.67 -6.29; Si 1.21 -0.84 -2.37; Si 2.55 -1.76 -5.44"}}, {"site_under_the_outermost_atoms_Å": 5.4, "sublattice": "A", "the_guest_lies": "in the site", "formation_energy_eV": {"rev-vdW-DF2": 1.28, "RPBE": 1.27, "BEEF-vdW": 1.3, "r²SCAN+rVV10": 1.26, "range": "0.04 eV, 3% of their mean size", "signs": "agree"}, "in_rev-vdW-DF2": {"move_off_the_site_Å": 0.42, "height_over_the_clean_face's_outermost_atoms_Å": -5.59, "nearest_neighbours_Å": {"Si": [2.56, 2.6, 2.83, 2.83, 2.86, 2.91], "Ti": [2.65, 2.65, 2.65, 2.65, 3.1, 3.1]}, "bader_charge_e": 1.4, "largest_move_of_a_film_atom_Å": 0.18, "it_and_its_neighbours_Å": "Mg 0.00 0.00 -5.59; Si 2.02 -1.40 -6.32; Si 0.72 -0.50 -3.15; Ti 0.15 2.15 -4.05; Ti -1.96 -0.90 -4.05; Ti 1.61 1.12 -7.38; Ti -0.48 -1.90 -7.38; Si -0.57 2.56 -6.65; Si -2.60 -0.37 -6.65; Si -2.31 1.60 -5.04; Si -0.92 0.64 -8.28; Ti 0.85 -2.75 -4.44; Ti 2.87 0.17 -4.44"}}], "doubts": ["Some of these results are doubtful; see the notes after them."], "notes_on_the_results": {"doubts": ["The state at 0.0 Å isn't the lowest that was found. A structure with the guest over 2.4 Å from the site lies 0.14 eV lower, in rev-vdW-DF2 on the structures' mesh, and such structures weren't sought for themselves."]}, "run_times": ["rev-vdW-DF2 single points on a crystal at several volumes in VASP, 3 runs (2 to 6 atoms): 395 to 1,139 s each on 16 vCPUs (AMD EPYC).", "RPBE single points on a crystal at several volumes in VASP, 3 runs (2 to 6 atoms): 23 to 303 s each on 16 vCPUs (AMD EPYC, Intel Xeon).", "BEEF-vdW single points on a crystal at several volumes in VASP, 3 runs (2 to 6 atoms): 395 to 1,017 s each on 16 vCPUs (AMD EPYC).", "r²SCAN+rVV10 single points on a crystal at several volumes in VASP, 3 runs (2 to 6 atoms): 168 to 1,072 s each on 16 vCPUs (AMD EPYC).", "a search with the learned potential PET-MAD, 5 runs (72 atoms): 42 to 91 s each on 16 vCPUs (AMD EPYC, Intel Xeon).", "rev-vdW-DF2 relaxation of a slab in VASP, with the learned potential PET-MAD choosing the steps, 7 runs (72 atoms): 470 to 1,074 s each on 16 vCPUs (AMD EPYC, Intel Xeon).", "rev-vdW-DF2 single point on a slab in VASP, with Bader's charges by critic2, 5 runs (72 atoms): 827 to 3,148 s each on 16 vCPUs (AMD EPYC, Intel Xeon).", "RPBE, BEEF-vdW and r²SCAN+rVV10 single points on a slab in VASP, 5 runs (72 atoms): 3,079 to 4,706 s each on 16 vCPUs (AMD EPYC, Intel Xeon).", "rev-vdW-DF2 test for spin in VASP, 5 runs (72 atoms): 922 to 5,480 s each on 16 vCPUs (AMD EPYC, Intel Xeon)."]}